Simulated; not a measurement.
{"formula": "ScGaO3", "space_group": "P6_3/mmc", "property": "Bader charges", "method": {"name": "r²SCAN, with Bader's analysis of the density", "program": "our DFT code", "known_error": "In our tests on over 100 crystals, our DFT code's and VASP's mean charges of an element differed by 0.01 e in the median, and by about 0.3 e at most, in perchlorates, where our DFT code's match a calculation with all the electrons."}, "notes": ["A Bader charge is not an oxidation state: in a salt it's usually smaller, and in an alloy it also counts how the atoms share the space.", "Our own script averages the atoms' charges, and gives any maximum of the density on a bond between two like atoms of a non-metal or metalloid to those atoms.", "The remaining notes are on the crystal's structure and ground state.", "The gap in r²SCAN is typically 20 to 30% too narrow, by our tests."], "caution": "The crystal's structure or ground state is in some doubt; see the notes after the results.", "values": {"mean_charges_e": {"Sc": 2.13, "Ga": 1.99, "O": -1.37}, "mean_basin_volumes_Å3": {"Sc": 8.4, "Ga": 7.8, "O": 12.9}}, "structure": {"cell": {"a": 3.286, "c": 11.755}, "sites": [["Sc", "2a", 0, 0, 0], ["Ga", "2c", "1/3", "2/3", 0.25], ["O", "2b", 0, 0, 0.25], ["O", "4f", "1/3", "2/3", 0.0841]], "relaxed_in": "r²SCAN", "starting_structure": "a calculated one from the Alexandria database"}, "ground_state": {"method": "r²SCAN", "program": "our DFT code", "energy_above_hull_meV_per_atom": 14, "magnetic_order": "none"}, "notes_on_the_results": {"notes": ["The remaining notes are on the crystal's structure and ground state.", "The crystal lies 14 meV per atom above another structure of this formula, one from the Materials Project in space group P6_3cm."]}, "run_times": {"this_property": ["Our DFT code, r²SCAN single point with Bader charges (10 atoms, 484 k-points): 9 s on 4 vCPUs (AMD EPYC)."]}}